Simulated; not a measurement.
{"formula": "Sm2Zr2O7", "space_group": "Fd-3m", "property": "surface energy and band edges", "of": {"face": "(3 3 1)", "terminations": ["O, with Sm3ZrO4 at 0.30 Å beneath it as cut", "O, with 2 O at 0.24 Å beneath it as cut"]}, "method": {"name": "r²SCAN on a slab", "program": "our DFT code"}, "notes": ["The cut parts a slightly buckled plane of atoms, and a face that ends in the whole plane can have very different values.", "The cut breaks 11.4 Sm–O (2.30 to 2.56 Å) and 7.3 Zr–O (2.09 Å) bonds per nm², for the two new faces together.", "The slab's two sides differ, so its energy and stress are their means, and any pair of numbers is in the order of the terminations.", "The slab is bare and stoichiometric. A learned potential (PET-OMat) chose its cut.", "The remaining notes are on the crystal's structure and ground state.", "Sm is calculated as trivalent, with its 4f electrons held in the core, so their moment and levels are left out. Its PAW file is pslibrary's, regenerated with an added f projector that was set by agreement with VASP.", "Sm's empty 4f level may really lie below the conduction band, and narrow the gap.", "The gap in r²SCAN is usually too narrow, unless a real 4f level lies inside it."], "caution": "Some of these results are doubtful; see the notes after them.", "structure": {"origin_choice": 2, "cell": {"a": 10.619}, "sites": [["Sm", "16c", 0, 0, 0], ["Zr", "16d", 0.5, 0.5, 0.5], ["O", "8a", 0.125, 0.125, 0.125], ["O", "48f", 0.4133, 0.125, 0.125]], "relaxed_in": "r²SCAN", "starting_structure": "a calculated one from the Materials Project", "slab": {"atoms": 176, "thickness_A": 19.5, "surface_cell": {"a": 7.51, "b": 16.79, "gamma": 77.1}}}, "values": {"mean_surface_energy_J_per_m2": null, "ionisation_energy_eV": null, "electron_affinity_eV": null}, "ground_state": {"method": "r²SCAN", "program": "our DFT code", "energy_above_hull_meV_per_atom": 0, "magnetic_order_without_4f_moments": "none"}, "notes_on_the_results": {"notes": ["As cut, the slab has an electric field inside, from a polar cut or from charge that passes between its sides, and it wasn't relaxed. Another termination of this face needn't have one. Such a field tilts a slab's levels, and makes its energy depend on its thickness. So its figures are unreliable, and none is given as a value.", "The remaining notes are on the crystal's structure and ground state.", "Learned potentials relaxed some other structures of this formula and put them higher, and DFT didn't calculate them, so one may still be lower."], "on_the_method": {"known_error": "None applies, since it gives no value."}}, "run_times": {"this_property": ["The learned potential PET-OMat, first guess at the structure, which DFT may not use (22 atoms): 10 s on 4 vCPUs (AMD EPYC).", "The learned potential PET-OMat, screening and relaxations of candidate slabs, 7 runs: from 10 s (at most 128 atoms) to 6.7 min (at most 128 atoms, 7 faces) on 16 vCPUs (AMD EPYC), summing to 24 min.", "Our DFT code, r²SCAN single point, 23 runs: from 20 s (66 atoms, 9 k-points, cell with vacuum) to 32 min (176 atoms, 30 k-points, cell with vacuum) on 16 vCPUs (AMD EPYC), summing to 2.9 h.", "Our DFT code, r²SCAN single point, 7 runs: from 18 s (22 atoms, 72 k-points) to 40 s (44 atoms, 24 k-points) on 4 vCPUs (AMD EPYC), summing to 3.1 min.", "Our DFT code, r²SCAN single point with band energies, 2 runs (22 atoms, bands at 1 k-point): 7 s (16 k-points) and 8 s (3×3×3 k-mesh) on 4 vCPUs (AMD EPYC).", "Our DFT code, HSE06 single point (22 atoms, 16 k-points): 21 s on 16 vCPUs (AMD EPYC).", "Together these used 53 vCPU-hours.", "These runs were for 8 cuts of its faces together."]}}